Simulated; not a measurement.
{"material": "amorphous Fe₇₃B₂₇", "nominal_atomic_percent": {"B": 27.0, "Fe": 73.0}, "how_its_cells_were_made": "The learned potential PET-OMat-S 1.0 cooled 4 melts of about 100 atoms (starting temperature 2400 to 2600 K) at 67 to 73 K/ps, with its pressure corrected to DFT's, to 45% of their starting temperature, and then to 300 K in a few ps. VASP, in r²SCAN at one k-point, with collinear spin from a ferromagnetic start, then relaxed each glass's atoms and volume at 0 K. So fast a quench leaves more disorder than a real glass has, and the composition may really crystallise or unmix.", "cell": "Number 1 of 4. One cell's values scatter about the glass's.", "atoms_in_the_cell": {"B": 26, "Fe": 71}, "structure": {"method": "A learned potential's quench, relaxed in r²SCAN by VASP.", "cubic_cell_side_angstrom": 9.924, "positions_angstrom": {"B": [[2.59, 9.74, 8.39], [0.32, 2.38, 5.41], [6.11, 9.76, 3.38], [6.85, 8.8, 9.14], [0.79, 5.55, 1.79], [5.87, 1.31, 2.39], [8.25, 5.86, 6.59], [9.38, 7.11, 3.9], [2.28, 9.91, 3.9], [6.72, 6.67, 1.93], [6.58, 1.58, 0.76], [8.61, 0.96, 8.14], [7.72, 4.23, 6.24], [3.5, 4.49, 9.89], [2.95, 1.57, 4.02], [4.02, 3.4, 1.23], [8.04, 4.0, 2.71], [1.07, 7.1, 8.47], [9.85, 9.12, 0.6], [0.29, 3.05, 8.82], [4.68, 5.89, 6.9], [5.49, 0.83, 6.45], [2.54, 0.73, 0.07], [2.35, 6.34, 2.31], [2.01, 7.23, 5.5], [2.63, 8.88, 5.39]], "Fe": [[7.24, 5.18, 0.39], [4.18, 7.37, 5.5], [6.13, 1.72, 4.46], [8.97, 2.62, 7.11], [8.15, 1.93, 2.29], [3.64, 1.6, 8.16], [3.89, 4.04, 7.66], [0.14, 3.71, 3.15], [2.65, 5.23, 6.02], [4.31, 9.22, 9.49], [2.39, 4.33, 2.06], [4.03, 9.44, 6.95], [3.72, 5.56, 3.83], [5.8, 7.35, 0.27], [6.2, 9.44, 1.31], [1.61, 2.89, 7.08], [2.24, 2.94, 9.7], [8.73, 5.9, 2.25], [5.39, 3.41, 9.44], [0.12, 4.39, 5.85], [2.19, 6.12, 0.22], [4.26, 0.09, 4.68], [4.0, 2.32, 5.85], [8.45, 7.91, 5.84], [5.6, 7.78, 7.66], [1.13, 5.92, 4.01], [8.16, 0.34, 0.05], [5.22, 7.71, 3.17], [8.42, 5.4, 4.53], [9.7, 6.44, 9.86], [8.08, 7.9, 0.8], [4.69, 5.45, 1.56], [9.57, 0.47, 6.31], [6.39, 2.65, 6.95], [6.22, 3.33, 1.81], [8.11, 0.3, 4.51], [0.5, 1.27, 3.69], [1.97, 0.92, 5.82], [6.35, 5.2, 3.32], [6.4, 6.43, 5.6], [2.99, 7.11, 7.72], [0.54, 7.59, 2.07], [3.5, 7.8, 1.26], [0.86, 0.99, 8.48], [2.74, 7.92, 3.55], [7.31, 9.63, 7.18], [1.61, 9.64, 1.94], [1.37, 8.73, 7.04], [2.37, 2.02, 2.07], [6.0, 0.89, 8.72], [8.93, 4.72, 8.23], [7.59, 7.89, 3.41], [9.03, 9.62, 2.39], [3.99, 9.92, 2.38], [0.55, 8.73, 4.49], [4.36, 3.0, 3.3], [6.18, 8.89, 5.29], [7.98, 2.68, 9.45], [1.44, 4.93, 8.28], [1.66, 8.57, 9.7], [4.47, 1.53, 0.73], [2.1, 3.39, 4.53], [9.74, 4.05, 0.69], [0.36, 6.57, 6.63], [4.57, 5.93, 9.02], [9.36, 8.77, 8.45], [6.46, 5.03, 7.77], [8.21, 2.87, 4.69], [0.3, 1.57, 0.91], [5.23, 4.34, 5.44], [7.79, 6.99, 8.29]]}}, "density": {"method": "The volume that VASP's r²SCAN gave after the learned potential's quench.", "known_error": "Against 31 measured amorphous metals it was 3% high on average, and its root-mean-square error in a change was 9%.", "g_per_cm3": 7.21}}